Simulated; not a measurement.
{"formula": "Rb2NaTl3Cl6", "space_group": "C2/m", "property": "spin–orbit splittings at the band edges", "method": {"name": "r²SCAN with spin–orbit coupling", "program": "dft", "known_error": "In our tests on 11 semiconductors with no atom heavier than tellurium, r²SCAN's split-off energies were typically 5% under the measured ones (in Carrier and Wei, arXiv:cond-mat/0403409), while its gaps are usually too narrow, and its spin splittings have had only one test against measurement (Sakano et al., arXiv:1205.3005)."}, "notes": ["The bands, and so the gap, were made self-consistent with spin–orbit coupling, with no atom moved.", "The crystal has an inversion, which with time reversal keeps every level twofold, so no band's spins are split.", "Coordinates of k are in the reciprocal axes of the conventional cell.", "The remaining notes are on the crystal's structure and ground state.", "Without spin–orbit coupling, the gap in r²SCAN+rVV10 of a halide of Tl or Pb is typically about 10% too narrow.", "With spin–orbit coupling a gap in r²SCAN+rVV10 is usually too narrow, so it needn't be nearer the real one than the gap without."], "values": {"r²SCAN_gap_without_the_coupling_eV": 3.95, "r²SCAN_gap_with_the_coupling_eV": 3.76, "valence_top_at": "near k = (0.6, 0.02, 0.04)", "conduction_bottom_at": "zone-boundary point k = (0, 0, 0.5)", "valence_spin_splitting_meV": 0, "valence_spin_splitting_coefficient_α_eV_Å": 0, "conduction_spin_splitting_meV": 0, "conduction_spin_splitting_coefficient_α_eV_Å": 0}, "structure": {"cell": {"a": 7.759, "b": 13.248, "c": 7.693, "beta": 109.15}, "sites": [["Rb", "4g", 0, 0.3361, 0], ["Na", "2a", 0, 0, 0], ["Tl", "2d", 0, 0.5, 0.5], ["Tl", "4h", 0, 0.1728, 0.5], ["Cl", "4i", 0.2196, 0, 0.7453], ["Cl", "8j", 0.2242, 0.1492, 0.2297]], "relaxed_in": "r²SCAN+rVV10", "starting_structure": "a calculated one from the Alexandria database"}, "ground_state": {"method": "r²SCAN+rVV10", "program": "dft", "energy_above_hull_meV_per_atom": 37, "magnetic_order": "none"}, "notes_on_the_results": {"notes": ["Without the coupling, neither edge is a threefold level that lies clear of the other bands, so no split-off energy is given."]}, "run_times": {"this_property": ["r²SCAN single point, 2 runs (12 atoms): 11 s (3×3×3 k-mesh) and 20 s (96 k-points) on 4 vCPUs (Intel Xeon).", "r²SCAN single point with band energies, 2 runs (12 atoms, 3×3×3 k-mesh): 9 s (bands at 51 k-points) and 10 s (bands at 74 k-points) on 16 vCPUs (Intel Xeon).", "r²SCAN single point with band energies, 2 runs (12 atoms, 3×3×3 k-mesh, bands at 15 k-points): 12 to 14 s each on 4 vCPUs (Intel Xeon).", "r²SCAN+SOC single point with band energies (12 atoms, 3×3×3 k-mesh, with a search for the band edges over many further k-points): 14 s on 16 vCPUs (Intel Xeon).", "Together these used 13 vCPU-minutes."]}}